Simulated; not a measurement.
{"formula": "SrLaCuTe2Se", "space_group": "Cmcm", "property": "electronic permittivity and Born charges", "method": {"name": "HSE06 perturbation theory, with the ions held, on the structure from r²SCAN+rVV10", "program": "dft", "known_error": "In our tests of HSE06 on 19 crystals without moments, the electronic permittivity was typically 2% from the measured one, and at worst 35% too low."}, "notes": ["The indices and the reflectance, at normal incidence, hold well below the gap and above the vibrations, and the polarisability is by Clausius and Mossotti's relation. A single permittivity is a mean over directions, and the single index and the reflectance follow from the mean electronic permittivity. The principal indices are listed lowest first, and the birefringence is their spread.", "Tensors have x along a and y in the plane of a and b, and a Born tensor is that of the atom at its site's listed position, with a row for each direction of the field.", "The structure's stability wasn't tested in HSE06.", "The values leave out spin–orbit coupling.", "The remaining notes are on the crystal's structure and ground state.", "r²SCAN+rVV10 puts Cu's and Ag's filled d levels too high, so such a compound's gap is typically 0.6 to 1.1 eV too narrow, and can close.", "With spin–orbit coupling a gap in r²SCAN+rVV10 is usually too narrow, so it needn't be nearer the real one than the gap without."], "caution": "Some of these results are doubtful; see the notes after them.", "values": {"electronic_permittivity": 7.43, "refractive_index": 2.73, "principal_refractive_indices": [2.68, 2.742, 2.754], "birefringence": 0.074, "reflectance_below_the_gap": 0.215, "electronic_polarisability_Å3_per_formula_unit": 28.5, "electronic_permittivity_tensor": [[7.59, 0, 0], [0, 7.18, 0], [0, 0, 7.52]], "born_charges_e": [{"site": "Sr", "mean": 2.83, "tensor": [[2.58, 0, 0], [0, 3.23, 0], [0, 0, 2.69]]}, {"site": "La", "mean": 3.91, "tensor": [[4.4, 0, 0], [0, 2.87, 0.69], [0, 0.53, 4.45]]}, {"site": "Cu", "mean": 0.59, "tensor": [[0.79, 0, 0], [0, 0.57, 0], [0, 0, 0.41]]}, {"site": "Te", "mean": -2.35, "tensor": [[-2.69, 0, 0], [0, -2.26, 0.33], [0, 0.58, -2.08]]}, {"site": "Se", "mean": -2.64, "tensor": [[-2.39, 0, 0], [0, -2.15, 0], [0, 0, -3.38]]}]}, "structure": {"cell": {"a": 4.362, "b": 14.297, "c": 11.221}, "sites": [["Sr", "4c", 0, 0.2703, 0.25], ["La", "4a", 0, 0, 0], ["Cu", "4c", 0, 0.5283, 0.25], ["Te", "8f", 0, 0.3499, 0.5748], ["Se", "4c", 0, 0.9298, 0.25]], "relaxed_in": "r²SCAN+rVV10", "starting_structure": "a calculated one from the Open Quantum Materials Database"}, "ground_state": {"method": "r²SCAN+rVV10", "program": "dft", "energy_above_hull_meV_per_atom": 51, "magnetic_order": "none"}, "notes_on_the_results": {"notes": ["Those differ slightly, which adds to the error of any difference between the runs, and can by itself fail a check.", "The field's k-mesh was a little too coarse. So HSE06's response is corrected by two thirds of the change that r²SCAN shows from that mesh to a converged one, since HSE06's electronic permittivity changed by about that share in our tests. Uncorrected, the mean electronic permittivity is 7.21.", "Where the gap without exact exchange is narrow or closed, as it is here, HSE06's electronic permittivity can be far off."]}, "run_times": {"this_property": ["HSE06 single point (12 atoms, 24 k-points): 17 s on 16 vCPUs (AMD EPYC).", "HSE06 DFPT permittivity and Born charges with their ground state (12 atoms, 24 k-points): 23 min on 32 vCPUs (Intel Xeon).", "r²SCAN DFPT permittivity and Born charges with their ground state (12 atoms, 24 k-points): 3.0 min on 16 vCPUs (Intel Xeon).", "r²SCAN DFPT permittivity and Born charges with their ground state (12 atoms, 80 k-points, further k-points of its own for the field's response): 2.3 min on 16 vCPUs (Intel Xeon).", "Together these used 14 vCPU-hours."]}}